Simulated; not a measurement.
{"formula": "Cu3VSe4", "space_group": "P-43m", "property": "core-level binding energy in X-ray photoemission", "of": {"line": "Se 3d5/2"}, "method": {"name": "HSE06 without the valence electrons' spin–orbit coupling, with a core electron taken out of one atom in a supercell of 32 atoms, and the valence electrons relaxed (ΔSCF)", "program": "dft", "known_error": "In our tests without moments, this calculation in HSE06 put 15 measured lines of elements past Ti too low by 0.4 to 2.8 eV, so only differences between one element's crystals should be set against measurements."}, "notes": ["The hole leaves the supercell charged. The DFT code adds 0.30 eV for its periodic images, with the electrons' permittivity of 7.7 that it gives in r²SCAN.", "Counted from the valence band's top, an energy tells as much of that top as of the atom's charge, and a spectrum that is counted from the Fermi level would lie higher.", "The energies are the calculation's own, with no measured line to set their scale. In the supercell, the DFT code's search for a lower state of the electrons was off. Satellites, vibrations and surfaces are left out.", "The remaining notes are on the crystal's structure and ground state.", "r²SCAN puts Cu's and Ag's filled d levels too high, so such a compound's gap is typically 0.6 to 1.1 eV too narrow, and can close."], "values": {"binding_energy_from_the_valence_band_top_eV": 53.09, "counted_from": "the valence band's top"}, "structure": {"cell": {"a": 5.582}, "sites": [["Cu", "3c", 0, 0.5, 0.5], ["V", "1b", 0.5, 0.5, 0.5], ["Se", "4e", 0.2573, 0.2573, 0.2573]], "relaxed_in": "r²SCAN", "starting_structure": "a calculated one from the Materials Project"}, "ground_state": {"method": "r²SCAN", "program": "dft", "energy_above_hull_meV_per_atom": 0, "magnetic_order": "none"}, "notes_on_the_results": {"notes": ["The same calculation in plain r²SCAN gives 54.51 eV. Part of that difference is the core's own, and alike in all of the element's crystals."]}, "run_times": {"this_property": ["HSE06 single point (8 atoms, 108 k-points): 18 s on 16 vCPUs (AMD EPYC).", "r²SCAN DFPT permittivity and Born charges with their ground state (8 atoms, 256 k-points, further k-points of its own for the field's response): 13 s on 16 vCPUs (AMD EPYC).", "pydefect, image-charge correction: 2 s on 4 vCPUs (AMD EPYC).", "HSE06 ΔSCF core-level binding energy from a ground state and a spin-polarised core-hole run (32 atoms, 3×3×3 k-mesh): 3.6 h on 16 vCPUs (AMD EPYC).", "r²SCAN single point (8 atoms, 108 k-points): 8 s on 4 vCPUs (AMD EPYC).", "r²SCAN ΔSCF core-level binding energy from a ground state and a spin-polarised core-hole run (32 atoms, 3×3×3 k-mesh): 2.5 min on 16 vCPUs (AMD EPYC).", "Together these used 58 vCPU-hours."]}}